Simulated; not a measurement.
{"material": "amorphous Sr₀.₆La₀.₄O₁.₂ on 4H-SiC", "family": "amorphous insulators on GaN and silicon carbide", "design": {"channel": "4H-SiC", "host": "Sr", "guest": "La", "share": 0.4, "nitrogen": 0}, "what": "one cell of amorphous Sr₀.₆La₀.₄O₁.₂", "formula": "La18Sr27O54", "method": "Quenched from the melt with the learned potential PET-MAD, which also gave the vibrations, and relaxed with its cell in r²SCAN (our DFT code). The gap with vibrations is from one snapshot, so its difference from the gap at rest is noisy. A gap is at Γ. It passes over one filled level for every 20 anions, and up to as many empty ones that are spread over fewer than ten atoms. The optical permittivity is from r²SCAN in VASP.", "check_against_measurements": {"summary": "Barriers for holes were compared with 18 photoemission values from three groups, mostly of simple oxides on GaN. A change of insulator within one group's values was 0.63 eV off, against 1.03 eV for predicting no change, but among the metal oxides alone it was hardly better than predicting no change. Barriers for electrons failed the same check (1.6 eV off, no better than no change), and oxynitrides, the interface's own dipole and the other properties are unchecked.", "properties": {"barrier for holes": {"bar": "missed, with an error in a change of 0.63 eV, where 0.5 was allowed and predicting no change gives 1.03", "least_change_taken_as_resolved": "0.65 eV"}}, "failed": {"barrier for electrons": "an error in a change of 1.63 eV, against a bar of 0.50 and 1.60 for predicting no change"}}, "known_limit": "Against 12 measured cases on GaN and SiC, ten of this method's conduction edges were within about 0.8 eV, as often high as low. MgO's was about 3 eV too low, and that of an oxide of Al and Ti 1.5 eV too high. So a change in the barrier for electrons between insulators was no better than predicting none.", "caveats": ["By our own rule, a cell is partly crystallised if its cations' strongest Bragg peak is over half a perfect crystal's. Glassy ones have 0.15 to 0.4 of it, and some lie between.", "The hybrid's gaps of these glasses can miss those of real films by about 2 eV either way. Silica's is 9.9 eV against a measured 8.9 (Afanas'ev and Stesmans, 2000), and MgO's barriers on GaN are 2.3 eV for holes and 0.1 for electrons, against a measured 1.2 and 2.8 (Supardan and colleagues, 2019)."], "quench_ps": 13.8, "partly_crystallised": false, "density_g_cm3": 4.724, "optical_permittivity_zz": 3.479, "gap_ev": {"r2scan": 2.767, "hse06": 3.684, "dielectric_dependent_pbe0": 4.712, "dielectric_dependent_pbe0_with_vibrations": 4.507}, "cations": {"La": {"anions_around": 5.667, "median_bond_angstrom": 2.419}, "Sr": {"anions_around": 5.111, "median_bond_angstrom": 2.516}}, "largest_force_left_ev_angstrom": 0.015, "structure_from_learned_potential": {"lattice_angstrom": [[12.632, 0.0, 0.0], [0.0, 12.632, 0.0], [0.0, 0.0, 12.632]], "sites_fractional": [["La", 0.8526, 0.6411, 0.7096], ["La", 0.3238, 0.64, 0.543], ["La", 0.5019, 0.0883, 0.8446], ["Sr", 0.4812, 0.3244, 0.9579], ["Sr", 0.4175, 0.1055, 0.1186], ["O", 0.4138, 0.9213, 0.2123], ["O", 0.491, 0.6115, 0.4418], ["La", 0.5014, 0.8439, 0.0544], ["O", 0.5824, 0.7283, 0.1807], ["O", 0.6652, 0.6425, 0.7991], ["O", 0.3917, 0.2668, 0.5701], ["O", 0.1826, 0.4949, 0.149], ["O", 0.4439, 0.7342, 0.6776], ["La", 0.7118, 0.8309, 0.8332], ["O", 0.946, 0.1352, 0.3934], ["O", 0.1736, 0.9877, 0.5161], ["O", 0.3019, 0.5087, 0.8561], ["O", 0.1527, 0.6906, 0.9257], ["Sr", 0.0235, 0.0968, 0.0471], ["O", 0.89, 0.2054, 0.6518], ["Sr", 0.1817, 0.665, 0.2803], ["O", 0.2599, 0.3077, 0.3145], ["La", 0.2693, 0.5896, 0.0228], ["O", 0.7631, 0.9334, 0.2753], ["Sr", 0.9614, 0.9545, 0.3042], ["O", 0.6085, 0.2701, 0.7665], ["Sr", 0.5702, 0.3398, 0.5646], ["Sr", 0.597, 0.6363, 0.6019], ["O", 0.8539, 0.1217, 0.9679], ["O", 0.6782, 0.8744, 0.0151], ["Sr", 0.7233, 0.0674, 0.0891], ["O", 0.3667, 0.6272, 0.1896], ["O", 0.4103, 0.7165, 0.9588], ["Sr", 0.6101, 0.3032, 0.2148], ["O", 0.6471, 0.9941, 0.7727], ["Sr", 0.7916, 0.1081, 0.5077], ["Sr", 0.0379, 0.1092, 0.5649], ["Sr", 0.2101, 0.1401, 0.8737], ["O", 0.4926, 0.477, 0.6878], ["O", 0.6634, 0.969, 0.4892], ["Sr", 0.8774, 0.3032, 0.0272], ["O", 0.7524, 0.2972, 0.4615], ["O", 0.7796, 0.2316, 0.1789], ["Sr", 0.0231, 0.8282, 0.9467], ["La", 0.1731, 0.3085, 0.1326], ["La", 0.8668, 0.3756, 0.58], ["Sr", 0.3075, 0.0963, 0.6075], ["O", 0.281, 0.769, 0.4135], ["La", 0.8958, 0.2794, 0.3092], ["O", 0.237, 0.5413, 0.4046], ["O", 0.7753, 0.6779, 0.3683], ["La", 0.3346, 0.3609, 0.7147], ["O", 0.5634, 0.4898, 0.9348], ["O", 0.4304, 0.0164, 0.4559], ["O", 0.9805, 0.4995, 0.7149], ["O", 0.038, 0.7716, 0.3629], ["O", 0.8826, 0.7737, 0.8323], ["Sr", 0.4088, 0.2114, 0.391], ["Sr", 0.7691, 0.1608, 0.8016], ["Sr", 0.6574, 0.5225, 0.3756], ["O", 0.537, 0.1351, 0.2665], ["O", 0.4446, 0.4002, 0.1291], ["O", 0.2306, 0.4922, 0.6302], ["O", 0.1638, 0.2242, 0.682], ["O", 0.9319, 0.9454, 0.519], ["La", 0.7937, 0.8295, 0.4845], ["Sr", 0.9449, 0.6094, 0.4068], ["La", 0.3669, 0.4601, 0.2938], ["Sr", 0.1644, 0.3862, 0.4775], ["O", 0.4041, 0.9751, 0.9705], ["O", 0.8267, 0.349, 0.8485], ["O", 0.0832, 0.2684, 0.9523], ["Sr", 0.7591, 0.7673, 0.1905], ["O", 0.3935, 0.9924, 0.7309], ["O", 0.7326, 0.4956, 0.613], ["O", 0.1915, 0.731, 0.6648], ["O", 0.1528, 0.9563, 0.8996], ["O", 0.0111, 0.2587, 0.1702], ["La", 0.1423, 0.5869, 0.7615], ["La", 0.5763, 0.9826, 0.3341], ["La", 0.6786, 0.4357, 0.7989], ["Sr", 0.0138, 0.3147, 0.7861], ["O", 0.5142, 0.3732, 0.3735], ["O", 0.7126, 0.7838, 0.6365], ["O", 0.6748, 0.4875, 0.1949], ["O", 0.3703, 0.2279, 0.8434], ["O", 0.0439, 0.9226, 0.1277], ["O", 0.9741, 0.4164, 0.4374], ["La", 0.4694, 0.6113, 0.8177], ["La", 0.5473, 0.5601, 0.1022], ["O", 0.2289, 0.1275, 0.0868], ["La", 0.0837, 0.8254, 0.5348], ["Sr", 0.5339, 0.9144, 0.6215], ["Sr", 0.4487, 0.7403, 0.3124], ["Sr", 0.2825, 0.9477, 0.3688], ["Sr", 0.2962, 0.848, 0.8084], ["Sr", 0.2303, 0.9387, 0.0709], ["O", 0.9328, 0.7066, 0.5656], ["O", 0.5648, 0.1611, 0.0139]]}, "structure_after_r2scan": {"lattice_angstrom": [[12.809, 0.37, -0.5], [0.37, 12.513, -0.385], [-0.5, -0.385, 12.607]], "sites_fractional": [["La", 0.8366, 0.6506, 0.6927], ["La", 0.3288, 0.6194, 0.558], ["La", 0.4979, 0.0739, 0.8646], ["Sr", 0.4964, 0.3394, 0.9492], ["Sr", 0.4204, 0.1183, 0.128], ["O", 0.406, 0.9343, 0.2066], ["O", 0.4779, 0.6125, 0.4435], ["La", 0.4991, 0.845, 0.061], ["O", 0.581, 0.7568, 0.2139], ["O", 0.6643, 0.6521, 0.7979], ["O", 0.3674, 0.2756, 0.5651], ["O", 0.1965, 0.4888, 0.1388], ["O", 0.4441, 0.7385, 0.6925], ["La", 0.7083, 0.8441, 0.8346], ["O", 0.9302, 0.12, 0.3671], ["O", 0.1707, 0.0024, 0.4971], ["O", 0.3523, 0.4812, 0.883], ["O", 0.1432, 0.6713, 0.9078], ["Sr", 0.033, 0.0822, 0.0347], ["O", 0.8587, 0.2002, 0.6167], ["Sr", 0.1653, 0.6555, 0.2711], ["O", 0.2879, 0.2919, 0.2957], ["La", 0.2723, 0.5829, 0.014], ["O", 0.7721, 0.8913, 0.3137], ["Sr", 0.9569, 0.9305, 0.2951], ["O", 0.6108, 0.307, 0.7735], ["Sr", 0.5419, 0.3597, 0.5909], ["Sr", 0.5899, 0.6551, 0.6069], ["O", 0.8521, 0.1091, 0.9555], ["O", 0.6383, 0.9106, 0.9928], ["Sr", 0.722, 0.079, 0.076], ["O", 0.3667, 0.6288, 0.1877], ["O", 0.3993, 0.7194, 0.9589], ["Sr", 0.6223, 0.3032, 0.2289], ["O", 0.6414, 0.0102, 0.7699], ["Sr", 0.7644, 0.1257, 0.4456], ["Sr", 0.0214, 0.1113, 0.5471], ["Sr", 0.2196, 0.1284, 0.8746], ["O", 0.4437, 0.5024, 0.6685], ["O", 0.6657, 0.9792, 0.4932], ["Sr", 0.8852, 0.2904, 0.0186], ["O", 0.7591, 0.3218, 0.4141], ["O", 0.7846, 0.2461, 0.1617], ["Sr", 0.0265, 0.8228, 0.9421], ["La", 0.1748, 0.3013, 0.1237], ["La", 0.8568, 0.3718, 0.571], ["Sr", 0.2997, 0.1023, 0.6049], ["O", 0.2514, 0.787, 0.3906], ["La", 0.9099, 0.2804, 0.2987], ["O", 0.2351, 0.5341, 0.4043], ["O", 0.7819, 0.6534, 0.4453], ["La", 0.3132, 0.3608, 0.7276], ["O", 0.5928, 0.5048, 0.9524], ["O", 0.4311, 0.0074, 0.4482], ["O", 0.954, 0.501, 0.7022], ["O", 0.011, 0.7378, 0.3544], ["O", 0.8761, 0.7669, 0.8339], ["Sr", 0.4304, 0.2019, 0.3968], ["Sr", 0.7642, 0.1614, 0.7795], ["Sr", 0.6548, 0.5027, 0.4091], ["O", 0.5772, 0.1207, 0.2779], ["O", 0.4711, 0.4086, 0.1377], ["O", 0.2064, 0.4944, 0.6362], ["O", 0.1612, 0.2276, 0.6869], ["O", 0.9518, 0.9398, 0.5098], ["La", 0.8066, 0.8456, 0.5029], ["Sr", 0.9649, 0.5899, 0.4479], ["La", 0.3703, 0.4578, 0.2907], ["Sr", 0.1845, 0.371, 0.4711], ["O", 0.3969, 0.978, 0.9714], ["O", 0.8442, 0.3392, 0.8404], ["O", 0.0841, 0.2587, 0.9477], ["Sr", 0.76, 0.7017, 0.2587], ["O", 0.3888, 0.9944, 0.7285], ["O", 0.7052, 0.4819, 0.6179], ["O", 0.2071, 0.7396, 0.6518], ["O", 0.146, 0.9535, 0.8994], ["O", 0.0199, 0.2533, 0.1635], ["La", 0.1046, 0.6202, 0.726], ["La", 0.5815, 0.9536, 0.3273], ["La", 0.7054, 0.4524, 0.8147], ["Sr", 0.0209, 0.3264, 0.7858], ["O", 0.5136, 0.3669, 0.3857], ["O", 0.7048, 0.8001, 0.642], ["O", 0.6832, 0.5217, 0.2276], ["O", 0.3731, 0.2252, 0.8445], ["O", 0.0619, 0.9135, 0.1284], ["O", 0.9901, 0.3903, 0.4495], ["La", 0.4776, 0.6099, 0.826], ["La", 0.5467, 0.5681, 0.1206], ["O", 0.2335, 0.1214, 0.0816], ["La", 0.1082, 0.8287, 0.5127], ["Sr", 0.5362, 0.9341, 0.6132], ["Sr", 0.4259, 0.7474, 0.3232], ["Sr", 0.2713, 0.9675, 0.3492], ["Sr", 0.308, 0.8487, 0.7967], ["Sr", 0.2426, 0.9289, 0.067], ["O", 0.9771, 0.7091, 0.6028], ["O", 0.5582, 0.1719, 0.0271]]}, "run_times": ["r²SCAN and HSE06 on the channel's crystal in our DFT code (8 atoms): 8 s on 16 vCPUs (Intel Xeon).", "melt, quench and vibrations of the glass with PET-MAD, 6 runs (99 atoms): 1,492 to 2,119 s each on 4 vCPUs (AMD EPYC).", "r²SCAN relaxation of the glass in our DFT code, 6 runs (99 atoms): 334 to 785 s each on 16 vCPUs (AMD EPYC, Intel Xeon).", "levels of the glass in our DFT code, once with HSE06 and twice with dielectric-dependent PBE0, 6 runs (99 atoms): 349 to 978 s each on 16 vCPUs (AMD EPYC, Intel Xeon).", "melt and quench of the insulator on the channel with PET-MAD, 10 runs (268 atoms): 1,048 to 1,860 s each on 16 vCPUs (AMD EPYC).", "r²SCAN relaxation of the stack in our DFT code, 10 runs (364 atoms): 319 to 863 s each on 16 vCPUs (Intel Xeon)."]}